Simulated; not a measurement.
{"formula": "BaNiIn", "space_group": "P2_1/m", "property": "relaxed structure and formation energy", "method": {"name": "r²SCAN+rVV10", "program": "dft", "known_error": "On layered crystals in our tests, it missed measured formation enthalpies by 0.08 eV per atom and volumes by 1.9% on average. Its competing phases and elements may have used any of our builds. Put on one zero, their energies agreed within 0.13 meV per atom in nine of ten, but about one magnetic run in fifty ended in another state."}, "notes": ["A learned potential took the relaxation's first steps, and DFT finished it. No distortion of lower symmetry was looked for, except any that an order of spins or orbitals brings, so the crystal may be unstable against one.", "The hull is built from a list of measured and predicted phases of these elements, in the same method. Most of those were relaxed by a learned potential and then loosely by DFT, which in a few left the potential's cell as it was.", "In our tests the cohesive energies of 22 transition metals missed by 0.4 eV per atom on average, and a compound carries its elements' errors in proportion.", "The states at the Fermi level are averaged over about 0.1 eV.", "The formation energy is relative to bcc Ba, ferromagnetic fcc Ni and fcc In."], "caution": "Some of these results are doubtful; see the notes after them.", "structure": {"cell": {"a": 4.956, "b": 4.337, "c": 7.973, "beta": 99.12}, "sites": [["Ba", "2e", 0.2157, 0.25, 0.3116], ["Ni", "2e", 0.8699, 0.25, 0.9906], ["In", "2e", 0.338, 0.25, 0.8733]], "relaxed_in": "r²SCAN+rVV10", "before_relaxation": {"source": "a calculated one from the Alexandria database", "space_group": "P2_1/m", "cell": {"a": 5.077, "b": 4.339, "c": 8.197, "beta": 98.16}, "sites": [["Ba", "2e", 0.2174, 0.25, 0.3106], ["Ni", "2e", 0.8666, 0.25, 0.9861], ["In", "2e", 0.3374, 0.25, 0.8732]]}}, "values": {"formation_energy_eV_per_atom": -0.301, "energy_above_hull_meV_per_atom": 94, "cohesive_energy_eV_per_atom": 3.56, "band_gap_eV": 0.0, "states_at_fermi_level_per_eV_per_atom": 0.64, "unenhanced_sommerfeld_coefficient_mJ_per_K2_per_mol_of_atoms": 1.51, "density_g_per_cm3": 6.1, "volume_Å3_per_atom": 28.2, "magnetic_order": "none", "dimensions_of_bonding": 2, "is_polar": false, "nearest_neighbours_Å": {"Ni–Ni": 2.51, "Ni–In": 2.64, "Ba–Ni": 2.85}, "neighbours": {"Ba": "3 Ni (1 at 2.85 and 2 at 3.22 Å) and 5 In (2 at 3.58, 2 at 3.62 and 1 at 3.64 Å)", "Ni": "2 Ni at 2.51 Å, 4 In (1 at 2.64, 1 at 2.65 and 2 at 2.70 Å) and 3 Ba (1 at 2.85 and 2 at 3.22 Å)", "In": "4 Ni (1 at 2.64, 1 at 2.65 and 2 at 2.70 Å), 2 In at 3.21 Å and 5 Ba (2 at 3.58, 2 at 3.62 and 1 at 3.64 Å)"}, "lowest_mixture_of_other_formulas": [{"formula": "BaIn", "space_group": "Cmcm", "share_of_atoms": 0.667, "formation_energy_eV_per_atom": -0.594, "structure_is_from": "the Materials Project"}, {"formula": "Ni", "share_of_atoms": 0.333}], "energy_above_that_mixture_meV_per_atom": 94}, "notes_on_the_results": {"notes": ["The strongest bonds, judged by their lengths, form layers, and the shortest contact between those is Ba–Ba at 4.36 Å.", "Another structure of this formula, one from Alexandria in space group C2/m, lies 8 meV per atom below the crystal. That structure has a formation energy of −0.310 eV per atom and 27.1 Å³ per atom, and is listed with 6 atoms in its primitive cell. On its own mesh of k-points, that structure's gap is zero in r²SCAN+rVV10.", "No lower state came from starting with parallel or opposed spins.", "The Ba–Ba contact of 4.36 Å isn't counted as a bond, but is at most 5% longer than the bonds in Ba metal, so the crystal's bonding may well be three-dimensional after all."]}, "run_times": {"relaxation_and_ground_state": ["The learned potential PET-OMat, first guess at the structure, which DFT may not use (6 atoms): 8 s on 4 vCPUs (AMD EPYC).", "r²SCAN+rVV10 single point, 5 runs (6 atoms): from 9 s (192 k-points, light settings) to 13 s (60 k-points, spin-polarised) on 4 vCPUs (AMD EPYC), summing to 55 s.", "r²SCAN+rVV10 single point, 9 runs: from 7 s (6 atoms, 540 k-points) to 13 s (12 atoms, 108 k-points, spin-polarised, light settings) on 16 vCPUs (AMD EPYC), summing to 86 s.", "r²SCAN+rVV10 relaxation (6 atoms, 240 k-points, 7 steps): 13 s on 16 vCPUs (AMD EPYC).", "r²SCAN+rVV10 single point with band energies (6 atoms, 280 k-points, bands at 369 k-points): 11 s on 16 vCPUs (AMD EPYC).", "Together these used 34 vCPU-minutes."]}}